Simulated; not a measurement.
{"formula": "Nb2AuN", "space_group": "Cmcm", "property": "electric field gradients and quadrupole couplings", "method": {"name": "r²SCAN", "program": "dft", "known_error": "These runs use's own PAW data, which differ from the ground state's."}, "notes": ["The gradients are for atoms at rest. Vzz is the tensor's principal value of largest size. A coupling is the size of eQVzz/h, for the isotope's tabulated quadrupole moment Q (Stone, IAEA, INDC(NDS)-0833, 2021). A site's number counts its element's sites in the structure's order.", "Spin–orbit coupling is left out, which can move the gradients at and beside Au. In our tests it moved some heavy elements' by next to nothing, and Bi's in Bi₂Se₃ by over half."], "caution": "Some of these results are doubtful; see the notes after them.", "values": {"sites": {"Nb1": {"Vzz_1e21_V_per_m2": -7.46, "asymmetry": 0.12, "isotope": "93Nb", "quadrupole_coupling_size_MHz": 57.7, "highest_NQR_line_MHz": 9.61}, "Nb2": {"Vzz_1e21_V_per_m2": -2.0, "asymmetry": 0.93, "isotope": "93Nb", "quadrupole_coupling_size_MHz": 15.5, "highest_NQR_line_MHz": 2.39}, "Au": {"Vzz_1e21_V_per_m2": 24.1, "asymmetry": 0.34, "Vzz_axis": "along a", "isotope": "197Au", "quadrupole_coupling_size_MHz": 318, "highest_NQR_line_MHz": 162}, "N": {"Vzz_1e21_V_per_m2": 0.35, "asymmetry": 0.57, "isotope": "14N", "quadrupole_coupling_size_MHz": 0.172, "highest_NQR_line_MHz": 0.154}}}, "structure": {"cell": {"a": 3.031, "b": 17.071, "c": 4.425}, "sites": [["Nb", "4c", 0, 0.1128, 0.25], ["Nb", "4c", 0, 0.2924, 0.25], ["Au", "4c", 0, 0.4547, 0.25], ["N", "4c", 0, 0.7008, 0.25]], "relaxed_in": "r²SCAN", "starting_structure": "a calculated one from the Alexandria database"}, "ground_state": {"method": "r²SCAN", "program": "dft", "energy_above_hull_meV_per_atom": 59, "magnetic_order": "none"}, "notes_on_the_results": {"notes": ["By Löwdin's projections in the DFT code, Au's d orbitals hold 9.54 electrons, and dxy + dx²−y² − (dxz + dyz)/2 − dz² is −0.10, with z along the axis of Vzz. These counts move charge from anions to cations, so they compare only between sites with like neighbours, and to about 0.03 electron. A positive imbalance makes Vzz more positive, but uneven p orbitals, which aren't counted, often outweigh it.", "The gradient at Au is less sure than the known error says. Those of linear gold(I) were 11 to 38% too small, and those of square-planar gold(III) up to 1.9 mm/s off, most of all where the measured one is near zero.", "At Nb1, Nb2 and N, a coarser mesh of k-points may change the gradient by up to a quarter, or by 0.04 × 10²¹ V/m² where it is small.", "Where the asymmetry is near 1, Vzz's sign and axis say little."]}, "run_times": {"this_property": ["r²SCAN single point with electric field gradients (8 atoms, 3,600 k-points): 2.2 min on 4 vCPUs (Intel Xeon).", "r²SCAN single point with electric field gradients on a coarser k-mesh as a check (8 atoms, 1,800 k-points): 22 s on 4 vCPUs (Intel Xeon).", "r²SCAN single point (8 atoms, 972 k-points): 43 s on 4 vCPUs (Intel Xeon).", "Together these used 13 vCPU-minutes."]}}